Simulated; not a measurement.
{"subject": "Diffusion of one Sb adatom on monolayer 1T-PtS₂", "series": ["Adatoms on monolayer 1T-PtS₂, in which the adatom changes", "Sb adatoms on free-standing monolayers, in which the monolayer changes"], "substrate": "The cell has Pt₁₆S₃₂ and one adatom, in 14.09 × 14.09 Å at 60°, and is 18.0 Å high. The sheet is free-standing, with no atom held, and its unstrained r²SCAN+rVV10 lattice constant is 3.523 Å. The clean slab was relaxed in each semilocal method, also from one random shake, which found nothing lower by over 0.02 eV.", "method": {"r²SCAN+rVV10": "Plane-wave PAW in the DFT code, with a cutoff of 570 eV (the middle of a smooth one), 2 × 2 k-points centred on Γ, Gaussian smearing of 0.01 eV extrapolated to zero, and a dipole correction. Spin is collinear, with a free moment. Each site and saddle is converged to 0.03 eV/Å on DFT's own forces, and each saddle's DFT curvature along its path is negative or nearly zero, unless a doubt says otherwise. Forces had an SCF tolerance of 1e-6 eV an atom, which is looser than the default. Each energy had the default, and the program's search for lower electronic states.", "rev-vdW-DF2": "Converged in the same way at its own lattice constant (+0.8%), with a cutoff of 420 eV. r²SCAN+rVV10's points didn't give its barriers, so it had a search of its own, from those paths.", "PBEsol": "Converged in the same way at its own lattice constant (+0.3%), with a cutoff of 420 eV. r²SCAN+rVV10's points didn't give its barriers, so it had a search of its own, from those paths.", "HSE06+D3(BJ)": "Single points on r²SCAN+rVV10's structures, at 420 eV, with the search for lower electronic states. D3 has its published weights, under which its coefficients can jump along a path, so the barriers are HSE06's without it. Only each route's highest saddle was repeated.", "search": "The learned potential PET-MAD-S v1.6.0 and then PET-OMat-S v1.0.0, corrected to this case's 59 r²SCAN+rVV10 points, proposed the structures. From 8 unlike places it found 2 sites and traced 3 paths between sites. Exchange with the surface's atoms isn't covered. Every energy here is DFT's, but which sites a saddle joins, and the stability of each point in other directions, rest on that corrected potential.", "left_out": "The energies have no zero-point or thermal part, and no spin–orbit coupling. The cell is neutral, and the surface has no defects but those named."}, "known_errors": ["Against 87 measured barriers on flat faces, mostly of metals, r²SCAN+rVV10's median error is 26% (0.08 eV), more often too high than too low, which misses our mark of 20%. Between cases that share an adatom or a substrate and differ by over 0.1 eV, it has the right order in 169 of 186 pairs, with a mean error of 47% of the mean difference. The measurements have errors too, and those of different laboratories sometimes differ severalfold. Only 9 of them aren't on metals (Ge(001), Si(001), TiO2(110), graphene), and there the median error is 31% (0.09 eV), or 26% in PBEsol.", "Against 26 measured adsorption energies of metal atoms, nearly all on metals, r²SCAN+rVV10's median error is 26% (0.53 eV; always guessing the measured median gives 15%), and it binds too strongly in 21. That misses our mark of 10%.", "A harder search from other starts, begun on another potential, was made for 10 random cases of this sort. It changed 1 of 8 barriers by over 0.03 eV (+0.03 eV), and 1 more had a value in only one of the searches. Rearranged structures are only met by chance, and it met one over 0.1 eV below the usual search's lowest in none of those cases. In one its lowest site was 0.4 eV (15%) higher.", "In 5 random cases on sheets, a wider cell changed barriers by a mean of 0.01 eV (2% of their mean size) and at most 0.02 eV, and adsorption energies by a mean of 0.03 eV (1% of their mean size) and at most 0.08 eV. In 1 case the larger cell gave no barrier."], "meanings": "An adsorption energy is from the clean slab and the free atom, and is negative where the atom binds. A barrier for hopping is the highest saddle on the lowest route that was found from the adatom's lowest site to a copy of it, less that site's energy. A structure counts as rearranged, and not as a site, if an atom of the slab has left its place, or if the adatom lies over 2 Å below where it would touch the slab from above (by covalent radii).", "doubts": ["Some of these results are doubtful; see the notes after them."], "energies_eV": {"barrier for hopping, in the easiest direction": {"r²SCAN+rVV10": 0.131, "rev-vdW-DF2": 0.025, "PBEsol": 0.089, "HSE06": 0.136}, "adsorption energy": {"r²SCAN+rVV10": -0.639, "rev-vdW-DF2": -0.865, "PBEsol": -0.944, "HSE06+D3(BJ)": -0.752}}, "agreement_between_methods": ["The barrier for hopping spans 0.111 eV among these 4 methods, or 117% of their mean size.", "The adsorption energy spans 0.305 eV among these 4 methods, or 38% of their mean size.", "They agree on the sign of each energy that more than one of them gives."], "rates_per_second": {"about": "At 25, 100, 250 and 400 °C, for crossing one copy of that saddle from the site that its barrier counts from, by transition-state theory with no tunnelling or recrossing. The prefactors haven't been checked against measurements, and an error of 0.1 eV in a barrier changes a rate 49-fold at 25 °C and 5.6-fold at 400 °C.", "hopping, in the easiest direction": {"prefactor": "6.2e12, 7.8e12, 1.1e13, 1.4e13 (assumed to be kT/h, so these rates may be tenfold off or more)", "note": "The barrier is under 3 kT from 25 °C in rev-vdW-DF2, and from 100 °C in PBEsol, and from 250 °C in r²SCAN+rVV10, and from 400 °C in HSE06. The motion is then no longer by separate hops, and the rate is only a scale.", "r²SCAN+rVV10": "3.8e10, 1.3e11, 6.0e11, 1.5e12", "rev-vdW-DF2": "2.3e12, 3.6e12, 6.3e12, 9.1e12", "PBEsol": "1.9e11, 4.9e11, 1.5e12, 3.0e12", "HSE06": "3.1e10, 1.1e11, 5.3e11, 1.3e12", "fastest_over_slowest": "75, 32, 12, 6.8"}}, "routes_in_r²SCAN+rVV10": {"barrier for hopping, in the easiest direction": "Routes of this height span the whole plane. On the corrected potential one of them has 2 moves, of 2.8 and 0.7 Å, and advances by (1.8, -3.0) Å."}, "sites_and_saddles_in_r²SCAN+rVV10": {"lowest site": {"place": "0.5 Å from the site above S", "nearest_neighbours_A": "1 S at 2.37", "height_over_the_clean_slab's_outermost_atom_A": 2.31, "most_displaced_atom_of_the_slab": "S, by 0.04 Å", "adatom's_Bader_charge_e": 0.37, "adatom's_Hirshfeld_moment_muB": 0.94, "cell's_moment_muB": 1.0, "highest_filled_and_lowest_empty_level_at_the_sampled_k_points_from_the_vacuum_eV": {"r²SCAN+rVV10": [-5.05, -4.75], "HSE06+D3(BJ)": [-5.07, -4.49]}, "atoms_around_the_adatom_A": "Sb 0.00 0.00 0.00; S -0.39 -0.22 -2.33; S 3.10 -0.25 -2.30; S 1.32 2.83 -2.30; Pt 1.35 -1.26 -3.56; Pt -0.43 1.82 -3.56"}, "saddle of the hop": {"energy_over_the_lowest_site_eV": 0.131, "place": "the site above a chalcogen of the lower plane", "nearest_neighbours_A": "1 S at 2.83, 2 S at 2.90", "height_over_the_clean_slab's_outermost_atom_A": 2.13, "most_displaced_atom_of_the_slab": "S, by 0.08 Å", "adatom's_Bader_charge_e": 0.43, "adatom's_Hirshfeld_moment_muB": 1.7, "cell's_moment_muB": 3.0, "highest_filled_and_lowest_empty_level_at_the_sampled_k_points_from_the_vacuum_eV": {"r²SCAN+rVV10": [-5.31, -4.9], "HSE06+D3(BJ)": [-5.43, -4.65]}, "adatom's_rough_share_of_the_motion_along_the_path": 0.75, "atoms_around_the_adatom_A": "Sb 0.00 0.00 0.00; S -1.68 -0.97 -2.06; S 1.78 -0.98 -2.07; S 0.04 2.03 -2.07; Pt 0.04 -2.01 -3.36; Pt -1.72 1.04 -3.36; Pt 1.81 1.04 -3.36"}}, "in_the_other_searches": {"rev-vdW-DF2": {"lowest site": {"place": "0.8 Å from the site above a chalcogen of the lower plane", "nearest_neighbours_A": "2 S at 2.54", "size_of_the_adatom's_moment_muB": 0.0}, "saddle of the easiest hop": {"place": "0.9 Å from the site above a chalcogen of the lower plane", "nearest_neighbours_A": "1 S at 2.43", "size_of_the_adatom's_moment_muB": 0.62}}, "PBEsol": {"lowest site": {"place": "0.8 Å from the site above a chalcogen of the lower plane", "nearest_neighbours_A": "2 S at 2.51, 1 Pt at 3.38", "size_of_the_adatom's_moment_muB": 0.0}, "saddle of the easiest hop": {"place": "0.3 Å from a bond's middle", "nearest_neighbours_A": "1 S at 2.37", "size_of_the_adatom's_moment_muB": 0.81}}}, "clean_surface": {"band_edges_on_a_Γ_centred_3x3_mesh_from_the_vacuum_eV": {"r²SCAN+rVV10": [-6.68, -4.6], "HSE06+D3(BJ)": [-7.04, -4.33]}, "the_same_at_the_k_points_of_the_adatom's_runs,_which_can_miss_the_edges": {"r²SCAN+rVV10": [-6.68, -4.6], "HSE06+D3(BJ)": [-7.08, -4.33]}}, "free_atom": {"moment_muB": {"r²SCAN+rVV10": 3.0, "rev-vdW-DF2": 3.0, "PBEsol": 3.0, "HSE06+D3(BJ)": 3.0}}, "notes_on_the_results": {"doubts": ["The separate search in rev-vdW-DF2 gave a lower barrier for hopping in the easiest direction. Its saddle isn't quite r²SCAN+rVV10's, so the difference may be a missed path's, and not the functional's.", "In r²SCAN+rVV10 and HSE06+D3(BJ) the spin differs between a site and its saddle. The barrier assumes that it changes freely, and a crossing of the two states elsewhere on the path could lie higher.", "The methods give the adatom unlike spins at its lowest site, with 0.9 μB in r²SCAN+rVV10, 0.0 μB in rev-vdW-DF2, 0.0 μB in PBEsol and 1.0 μB in HSE06+D3(BJ)."]}, "run_times": ["r²SCAN+rVV10 scan of a sheet's lattice constant in the DFT code (3 atoms): 19 s on 8 vCPUs (AMD EPYC).", "r²SCAN+rVV10 relaxation of a clean slab (48 atoms): 124 s on 16 vCPUs (AMD EPYC).", "search for sites and paths on the learned potential PET-MAD-S v1.6.0 (49 atoms): 49 s on 8 vCPUs (Intel Xeon).", "r²SCAN+rVV10 single points that steer the search in the DFT code, 6 runs (49 atoms): 12 to 25 s each on one H100.", "search for sites and paths on the learned potential PET-OMat-S v1.0.0, corrected to the DFT points so far, 13 runs (49 atoms): 58 to 201 s each on 8 vCPUs (AMD EPYC).", "r²SCAN+rVV10 points that settle a minimum, and its search for lower states, in the DFT code, 3 runs (49 atoms): 39 to 103 s each on one H100.", "r²SCAN+rVV10 points that settle a saddle, and its search for lower states, in the DFT code, 5 runs (49 atoms): 44 to 165 s each on one H100.", "r²SCAN+rVV10 single point of a clean slab, with the search for lower states, in the DFT code (48 atoms): 245 s on 16 vCPUs (AMD EPYC 9755).", "r²SCAN+rVV10 states of a free atom in the DFT code (1 atoms): 58 s on 8 vCPUs (AMD EPYC).", "r²SCAN+rVV10 single point of a clean slab, for its band edges, in the DFT code (48 atoms): 8 s on one H100.", "r²SCAN+rVV10 single points for the adatom's vibrations in the DFT code, 2 runs (49 atoms): 22 to 33 s each on one H100.", "rev-vdW-DF2 scan of a sheet's lattice constant in the DFT code (3 atoms): 51 s on 8 vCPUs (Intel Xeon).", "rev-vdW-DF2 relaxation of a clean slab, 2 runs (48 atoms): 15 to 245 s each on 16 vCPUs (Intel Xeon).", "rev-vdW-DF2 single point of a clean slab, with the search for lower states, in the DFT code (48 atoms): 75 s on 16 vCPUs (AMD EPYC 9755).", "rev-vdW-DF2 states of a free atom in the DFT code (1 atoms): 35 s on 8 vCPUs (Intel Xeon).", "rev-vdW-DF2 points that settle a minimum, and its search for lower states, in the DFT code, 3 runs (49 atoms): 43 to 84 s each on one H100.", "rev-vdW-DF2 points that settle a saddle, and its search for lower states, in the DFT code, 4 runs (49 atoms): 52 to 97 s each on one H100.", "rev-vdW-DF2 single points that steer the search in the DFT code, 3 runs (49 atoms): 14 to 22 s each on one H100.", "PBEsol scan of a sheet's lattice constant in the DFT code (3 atoms): 34 s on 8 vCPUs (Intel Xeon).", "PBEsol relaxation of a clean slab, 2 runs (48 atoms): 13 to 53 s each on 16 vCPUs (AMD EPYC, Intel Xeon).", "PBEsol single point of a clean slab, with the search for lower states, in the DFT code (48 atoms): 61 s on 16 vCPUs (AMD EPYC 9755).", "PBEsol states of a free atom in the DFT code (1 atoms): 12 s on 8 vCPUs (AMD EPYC).", "PBEsol points that settle a minimum, and its search for lower states, in the DFT code, 2 runs (49 atoms): 59 to 64 s each on one H100.", "PBEsol points that settle a saddle, and its search for lower states, in the DFT code, 5 runs (49 atoms): 40 to 80 s each on one H100.", "PBEsol single points that steer the search in the DFT code (49 atoms): 13 s on one H100.", "HSE06+D3(BJ) single point of a clean slab, with the search for lower states, in the DFT code (48 atoms): 33 s on one H100.", "HSE06+D3(BJ) states of a free atom in the DFT code (1 atoms): 36 s on 8 vCPUs (Intel Xeon).", "HSE06+D3(BJ) single point of a clean slab, for its band edges, in the DFT code (48 atoms): 9 s on one H100.", "HSE06+D3(BJ) single points, with the search for lower states, in the DFT code (49 atoms): 51 s on one H100."]}